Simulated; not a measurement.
{"formula": "ZrRh3B", "space_group": "Pm-3m", "property": "phonon spectrum", "method": {"name": "harmonic phonons by finite displacements in r²SCAN", "program": "The DFT code for the forces and phonopy 4.13 for the interpolation, with our own scripts for the force constants and sums", "known_error": "In our tests on crystals that r²SCAN makes metals without moments, the entropy at 298 K was typically 2% from the measured one and at worst 13% too low (13 crystals), the highest optical frequency at Γ, without any longitudinal shift, typically 4% and at worst 14% (14), and the zone's boundary wasn't tested."}, "notes": ["The force constants are from frozen waves at 5 distinct wavevectors, on a superlattice that is at least 11 Å across.", "The electrons are smeared by 0.15 eV, which weakens any anomaly that comes from the Fermi surface.", "The sums over the modes are given whether or not the crystal survives to each temperature, and leave out anharmonicity, thermal expansion and the electrons' part.", "The k-points can move a metal's low modes far: in our tests a denser mesh raised one by half in one metal, and made a large imaginary one real in another.", "An instability that the Fermi surface causes between the calculated wavevectors could be missed, as could a weak one to a uniform strain.", "The Debye temperature is that of a Debye spectrum with the same mean frequency, and can lie far from the usual one, which rests on the sound waves.", "The dispersion's lines are in the reciprocal axes of the conventional cell, and run from Γ up to the wave that doubles the primitive cell. A point with * is interpolated, which is least sure for the lowest branches, and can make a real mode imaginary."], "structure": {"cell": {"a": 4.11}, "sites": [["Zr", "1a", 0, 0, 0], ["Rh", "3c", 0, 0.5, 0.5], ["B", "1b", 0.5, 0.5, 0.5]], "relaxed_in": "r²SCAN", "starting_structure": "a calculated one from the Materials Project"}, "values": {"has_imaginary_modes": false, "highest_frequency_cm-1": 689, "optical_frequencies_at_gamma_cm-1": [123, 123, 123, 124, 124, 124, 131, 131, 131, 553, 553, 553], "frequencies_at_zone_boundary_cm-1": {"M": [73, 101, 101, 119, 119, 136, 138, 143, 143, 170, 200, 278, 553, 674, 674], "R": [89, 89, 89, 109, 109, 109, 137, 137, 137, 210, 210, 307, 689, 689, 689], "X": [95, 95, 102, 102, 119, 131, 131, 137, 137, 151, 182, 244, 555, 555, 679]}, "dispersion_cm-1": {"(ζ, 0, 0)": {"ζ = 0": [0, 0, 0, 123, 123, 123, 124, 124, 124, 131, 131, 131, 553, 553, 553], "ζ = 1/8*": [31, 31, 63, 122, 122, 123, 127, 127, 131, 131, 138, 156, 554, 554, 572], "ζ = 1/4*": [59, 59, 109, 118, 118, 121, 131, 131, 132, 132, 159, 203, 555, 555, 617], "ζ = 3/8*": [81, 81, 110, 110, 120, 131, 131, 136, 136, 140, 176, 234, 555, 555, 661], "ζ = 1/2": [95, 95, 102, 102, 119, 131, 131, 137, 137, 151, 182, 244, 555, 555, 679]}, "(ζ, ζ, 0)": {"ζ = 0": [0, 0, 0, 123, 123, 123, 124, 124, 124, 131, 131, 131, 553, 553, 553], "ζ = 1/8*": [44, 47, 85, 119, 122, 125, 128, 129, 131, 144, 151, 161, 554, 567, 578], "ζ = 1/4*": [72, 81, 110, 121, 123, 132, 135, 135, 137, 162, 184, 220, 556, 608, 627], "ζ = 3/8*": [76, 103, 107, 112, 119, 135, 138, 141, 149, 166, 198, 262, 554, 654, 663], "ζ = 1/2": [73, 101, 101, 119, 119, 136, 138, 143, 143, 170, 200, 278, 553, 674, 674]}, "(ζ, ζ, ζ)": {"ζ = 0": [0, 0, 0, 123, 123, 123, 124, 124, 124, 131, 131, 131, 553, 553, 553], "ζ = 1/8*": [55, 55, 100, 117, 124, 124, 130, 130, 148, 151, 151, 168, 568, 568, 583], "ζ = 1/4": [82, 82, 102, 122, 122, 134, 134, 146, 161, 186, 186, 237, 610, 610, 640], "ζ = 3/8*": [89, 89, 91, 114, 114, 135, 136, 136, 147, 205, 205, 288, 663, 663, 677], "ζ = 1/2": [89, 89, 89, 109, 109, 109, 137, 137, 137, 210, 210, 307, 689, 689, 689]}}, "density_of_states": {"bin_width_cm-1": 40, "percent_of_modes": [0, 4, 24, 34, 10, 3, 4, 1, 0, 0, 0, 0, 0, 2, 6, 4, 7, 1]}, "mean_frequency_cm-1": 235, "mean_frequency_by_element_cm-1": {"Zr": 137, "Rh": 148, "B": 592}, "debye_temperature_of_the_mean_frequency_K": 450, "widest_gap_cm-1": 246, "branch_groups": [{"branches": 12, "range_cm-1": [0, 307], "kinetic_energy_percent": {"Rh": 73, "Zr": 25}}, {"branches": 3, "range_cm-1": [553, 689], "kinetic_energy_percent": {"B": 94}}], "zero_point_energy_meV_per_atom": 43.6, "vibrational_free_energy_meV_per_atom": {"50 K": 43, "100 K": 40, "200 K": 23, "298 K": -4, "600 K": -127, "1000 K": -348}, "vibrational_entropy_J_per_K_mol_atoms": {"50 K": 2.8, "100 K": 10.4, "200 K": 22.2, "298 K": 30.5, "600 K": 46.5, "1000 K": 58.9}, "isochoric_heat_capacity_J_per_K_mol_atoms": {"50 K": 7.0, "100 K": 14.5, "200 K": 19.5, "298 K": 21.7, "600 K": 23.9, "1000 K": 24.6}, "isochoric_specific_heat_at_298_K_J_per_g_K": 0.264, "mean_on_site_force_constant_N_per_m": {"Zr": 105, "Rh": 172, "B": 232}, "rms_displacement_along_one_axis_at_298_K_Å": {"Zr": 0.071, "Rh": 0.073, "B": 0.07}, "rms_displacement_along_one_axis_at_0_K_Å": {"Zr": 0.037, "Rh": 0.036, "B": 0.055}}, "ground_state": {"method": "r²SCAN", "program": "dft", "energy_above_hull_meV_per_atom": 36, "magnetic_order": "none"}, "notes_on_the_results": {"notes": ["The zone's boundary is listed only where a wave doubles the cell. The softest mode there has 100% of its kinetic energy on Rh. Rh moves furthest."]}, "run_times": {"this_property": ["r²SCAN single point (5 atoms, 12×12×12 k-mesh): 8 s on 4 vCPUs (AMD EPYC).", "r²SCAN single point, 11 runs: from 11 s (5 atoms, 12×12×12 k-mesh) to 83 s (20 atoms, 432 k-points) on 16 vCPUs (AMD EPYC), summing to 6.5 min.", "phonopy, phonon spectrum and thermal properties from given force constants (5 atoms): 2 s on 4 vCPUs (AMD EPYC).", "phonopy, phonon density of states from given force constants (5 atoms): 2 s on 4 vCPUs (Intel Xeon).", "phonopy, phonon dispersion from given force constants (5 atoms): 3 s on 4 vCPUs (Intel Xeon).", "Together these used 1.8 vCPU-hours."]}}